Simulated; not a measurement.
{"formula": "BaSr2GeI8", "space_group": "P2/m", "property": "orbital make-up of the electronic states", "method": {"name": "r²SCAN+rVV10, with Löwdin's projections of the states", "program": "our DFT code", "known_error": "In our tests on 61 crystals, our DFT code and VASP agreed within 0.05 eV on a centre and 1 point on a share nine times in ten, but another choice of orbitals often changes a share by 10 to 60% of itself, and typically moves a centre by 0.1 eV, or by 0.3 for an early metal's d and 0.7 for a metal's p."}, "notes": ["Our DFT code projects the states on free atoms' orbitals, made orthogonal by Löwdin's method, and our own script averages over energy, so counts and shares are approximate.", "A shell's centre is the mean energy of the middle 80% of its filled states, over all its element's atoms, and its marks are the means around their 10% and 90% points. Its count includes its share of the bonds, so a formally empty shell has one too.", "Energies are from the valence-band top, and states are counted down to −17 eV. A shell may have gaps between its marks, so its centre is a mean and needn't be a level. Weight in a distant band can pull a mark far out, and the centre too.", "The shares of the highest filled and the lowest empty state are means over any states that are degenerate with them. Those within 0.3 eV can differ, since a flatter band nearby can outweigh that state.", "The rest of the states lies in shells that aren't named, such as most elements' outer s, or in no orbital, as between the atoms. Most metals' empty p shells aren't projected on, so their neighbours' counts and shares take in part of that weight.", "The empty d shells of Ba and Sr are projected on for the shares, and not for the counts.", "The d shells of Ba and Sr are wide enough to take in part of the neighbours' states, so their weight in the filled states can be too high.", "These states are calculated without spin–orbit coupling, which would split Ba 5p and I 5p.", "The remaining notes are on the crystal's structure and ground state.", "The gap of a halide in r²SCAN+rVV10 is typically 25 to 35% too narrow, by our tests.", "With spin–orbit coupling a gap in r²SCAN+rVV10 is usually too narrow, so it needn't be nearer the real one than the gap without."], "structure": {"cell": {"a": 7.268, "b": 9.667, "c": 7.657, "beta": 90.18}, "sites": [["Ba", "1a", 0, 0, 0], ["Sr", "2l", 0.5, 0.2624, 0.5], ["Ge", "1b", 0, 0.5, 0], ["I", "2m", 0.2545, 0, 0.6311], ["I", "2n", 0.2312, 0.5, 0.6673], ["I", "4o", 0.2469, 0.2787, 0.1454]], "relaxed_in": "r²SCAN+rVV10", "starting_structure": "a calculated one from the Alexandria database"}, "values": {"filled_shells": {"Ba 5p": {"electrons_per_atom": 6.0, "centre_eV": -12.48, "lower_mark_eV": -12.7, "upper_mark_eV": -11.4}, "Ge 4s": {"electrons_per_atom": 2.0, "centre_eV": -6.31, "lower_mark_eV": -9.1, "upper_mark_eV": -0.3}, "Ge 4p": {"electrons_per_atom": 1.8, "centre_eV": null, "lower_mark_eV": null, "upper_mark_eV": -2.1}, "I 5p": {"electrons_per_atom": 5.6, "centre_eV": -1.43, "lower_mark_eV": -2.6, "upper_mark_eV": -0.5}}, "shares_within_0.3_eV_of_the_valence_band_top_percent": {"I 5p": 80, "Ge 4s": 15, "Ba 5d": 2, "Sr 4d": 2, "the rest": 1}, "shares_within_0.3_eV_of_the_conduction_band_bottom_percent": {"Ge 4p": 55, "Sr 4d": 19, "I 5p": 13, "Ba 5d": 1, "the rest": 13}, "shares_of_the_highest_filled_state_percent": {"I 5p": 83, "Ge 4s": 15, "the rest": 1}, "shares_of_the_lowest_empty_state_percent": {"Ge 4p": 56, "Sr 4d": 21, "I 5p": 9, "the rest": 14}}, "ground_state": {"method": "r²SCAN+rVV10", "program": "our DFT code", "energy_above_hull_meV_per_atom": 75, "magnetic_order": "none"}, "notes_on_the_results": {"notes": ["Part of Ge 4p lies far down, among the s bands, which pull its lower mark down to −10.8 eV, and can pull its centre too, which comes out at −3.49 eV, so neither is given as a value.", "The highest energy at which Ba 5p holds most of the states is −12.55 eV, and the next band begins 0.35 eV above that."]}, "run_times": {"this_property": ["Our DFT code, r²SCAN+rVV10 single point with density of states, 2 runs (12 atoms, 48 k-points, 384-point k-mesh for the density of states): 64 to 79 s each on 16 vCPUs (Intel Xeon).", "Of these, the runs added for the analysis of the shells (methods run: r²SCAN+rVV10) used 21 vCPU-minutes.", "Of these, the runs added for the analysis of the band edges (methods run: r²SCAN+rVV10) used 17 vCPU-minutes.", "A calculation may also rest on runs that weren't added for it."]}}